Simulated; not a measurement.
{"material": "amorphous As₄₀Se₆₀", "family": "infrared chalcogenide glasses", "design": {"base": "As", "second": "Se", "second_percent": 60, "third": null, "third_percent": 0, "fourth": null, "fourth_percent": 0}, "nominal_atomic_percent": {"As": 40.0, "Se": 60.0}, "method": "One cell of this glass, which learned potentials quenched from the melt and DFT then relaxed. One cell's values scatter about the glass's. The melts were cooled under a load, which was chosen to bring six trial glasses near their measured densities. So fast a quench leaves more disorder than a real glass has, and the composition may really crystallise or unmix. VASP then calculated the cells in r²SCAN+rVV10 at one k-point, without spin. A cell counts as relaxed if no force is over 0.15 eV/Å. A learned potential proposes how the ions follow a strain or a field, and directions in which it slides are pinned. That can leave one cell's modulus a fifth too high. The moduli are Voigt's averages, an upper bound. Neighbours are counted within 0.4 Å of the sum of their covalent radii but not across four-membered rings, and their means are over the atoms. The mean bond length averages each kind of bond's median. The formation energy is from the elements' crystals and molecules, whose runs had their own cutoff and k-meshes, with no correction. The electrons' responses are plain r²SCAN's. The spectrum is of independent electrons on a finer mesh, with the empty bands raised by HSE06's shift. Tauc's line is fitted where α is 100,000 to 400,000 per cm. The index is at 1550 nm, from that spectrum alone. The index leaves out the defects' absorption, below the Tauc gap or under 0.25 eV in r²SCAN. A nearly gapless cell's index can be a fifth from the others'.", "check_against_measurements": {"summary": "Against measurements on chalcogenide films and glasses, this method's mean error, and its root-mean-square error in a change, were: density 3% low and 4% (32 cases, and 1 with no value); Young's modulus 14% low and 20% (32 cases); index 7% high and 11% (18 cases); dielectric constant κ 4% high and 24% (8 cases, and 2 with no value); Tauc gap 22% low and 29% (27 cases). Over amorphous materials of all sorts, they were 1% high and 2% for 50 bond lengths, and 1% high and 13% for 53 coordination numbers. Between like materials the Tauc gap did no better than predicting no change. There were too few cases to judge dielectric constant κ. No formation energy or thermal conductivity was compared.", "properties": {"density": {"bar": "met", "least_change_taken_as_resolved": "10%"}, "Young's modulus": {"bar": "missed, with an error in a change of 20%, against a bar of 13% and 44% for predicting no change", "least_change_taken_as_resolved": "22%"}, "refractive index": {"bar": "missed, with an error in a change of 11%, against a bar of 3.5% and 22% for predicting no change", "least_change_taken_as_resolved": "13%"}, "mean bond length": {"bar": "missed, with an error in a change of 2.7% among films, against a bar of 2% and 22% for predicting no change", "least_change_taken_as_resolved": "4%"}, "mean coordination number": {"bar": "missed, with an error in a change of 13% (15% among films), against a bar of 10% and 69% for predicting no change", "least_change_taken_as_resolved": "17%"}}, "failed": {"Tauc gap, between like materials": "an error in a change of 29%, against a bar of 9% and 24% for predicting no change"}}, "atoms_in_the_cell": {"As": 40, "Se": 60}, "density_g_per_cm3": 4.406, "youngs_modulus_gpa": 16.167, "mean_coordination": 2.4, "mean_bond_length_angstrom": 2.429, "formation_energy_ev_per_atom": -0.029, "refractive_index": 2.831, "tauc_gap_ev": 1.579, "bulk_modulus_gpa": 14.233, "shear_modulus_gpa": 6.167, "hse06_gap_between_levels_at_gamma_ev": 0.458, "failures": ["It gave no response to a field. Its gap in r²SCAN is under 0.25 eV, which is too narrow for a finite field."], "structure_from_the_learned_potential": {"cubic_cell_side_angstrom": 14.333, "positions_angstrom": {"As": [[4.215, 14.172, 12.5], [3.32, 9.679, 3.138], [11.163, 10.904, 6.575], [3.557, 7.334, 12.138], [7.227, 7.051, 6.097], [8.636, 6.553, 0.834], [8.624, 5.814, 3.206], [11.95, 3.281, 7.963], [4.825, 4.251, 0.822], [2.19, 10.414, 7.317], [11.608, 2.659, 10.333], [4.247, 11.288, 6.237], [3.499, 2.258, 4.507], [9.761, 2.729, 2.431], [0.574, 1.114, 10.635], [5.114, 6.442, 8.807], [7.863, 12.18, 7.244], [10.265, 4.464, 13.133], [7.514, 5.593, 11.137], [8.745, 4.43, 8.036], [12.053, 11.302, 13.177], [6.521, 1.434, 2.801], [13.219, 7.79, 7.366], [0.914, 12.841, 13.368], [7.486, 0.101, 13.822], [5.671, 8.68, 0.712], [0.219, 2.647, 5.583], [0.278, 9.564, 11.078], [12.585, 0.51, 3.097], [1.732, 5.28, 0.539], [14.321, 9.466, 4.785], [13.183, 8.013, 14.239], [13.03, 3.608, 1.712], [11.556, 11.426, 3.369], [12.846, 7.785, 10.76], [5.39, 13.276, 9.231], [10.934, 0.063, 12.404], [10.909, 5.98, 5.797], [8.592, 9.951, 2.316], [0.592, 11.655, 5.875]], "Se": [[1.738, 8.363, 6.029], [2.75, 12.241, 11.983], [0.11, 1.692, 2.13], [2.726, 3.063, 0.663], [8.04, 4.431, 14.145], [7.295, 7.317, 9.423], [4.966, 7.608, 6.709], [7.424, 10.304, 0.273], [14.06, 6.441, 9.162], [7.369, 3.567, 9.818], [13.324, 6.09, 5.644], [1.68, 0.805, 5.317], [0.578, 0.872, 13.023], [0.966, 9.48, 2.606], [13.474, 6.313, 12.545], [3.934, 0.071, 0.583], [11.67, 3.506, 3.757], [5.918, 1.868, 13.66], [0.206, 5.339, 2.448], [3.811, 3.228, 6.684], [6.653, 7.079, 3.756], [3.28, 11.908, 4.069], [9.894, 11.651, 8.463], [4.278, 5.016, 11.855], [13.886, 3.251, 10.925], [2.044, 13.03, 1.164], [7.169, 4.55, 6.255], [0.642, 9.429, 13.45], [10.936, 0.917, 1.338], [10.942, 5.929, 0.64], [13.394, 1.472, 7.349], [2.808, 2.059, 10.038], [13.342, 12.689, 2.347], [10.768, 7.554, 7.631], [5.716, 8.29, 12.661], [9.88, 11.895, 1.73], [9.975, 12.193, 12.295], [7.0, 10.867, 3.896], [13.306, 11.383, 7.674], [9.819, 2.38, 7.287], [7.211, 0.164, 8.455], [5.87, 3.761, 2.975], [10.873, 12.861, 5.173], [1.753, 4.322, 6.603], [8.525, 1.619, 4.164], [3.607, 6.252, 1.684], [2.646, 4.36, 10.185], [8.858, 1.267, 12.201], [3.566, 8.022, 9.819], [8.092, 9.932, 5.75], [10.382, 7.343, 3.859], [6.219, 12.84, 12.461], [6.387, 11.111, 8.822], [11.198, 9.063, 13.292], [3.854, 10.263, 0.866], [3.651, 13.301, 7.376], [9.898, 6.017, 11.317], [5.248, 0.637, 4.725], [13.061, 11.39, 10.972], [11.625, 0.286, 10.086]]}}, "structure_relaxed_by_dft": {"cubic_cell_side_angstrom": 14.285, "positions_angstrom": {"As": [[4.133, 14.035, 12.551], [3.214, 9.523, 3.178], [11.387, 11.078, 6.771], [3.506, 7.351, 12.078], [7.066, 7.148, 6.013], [8.475, 6.517, 0.736], [8.422, 5.724, 3.1], [12.006, 3.327, 7.955], [4.837, 4.229, 0.589], [2.212, 10.421, 7.397], [11.805, 2.674, 10.337], [4.299, 11.132, 6.244], [3.456, 2.259, 4.311], [9.746, 2.749, 2.429], [0.809, 1.06, 10.464], [5.121, 6.54, 8.855], [8.0, 12.038, 7.516], [10.255, 4.425, 13.08], [7.49, 5.722, 11.149], [8.786, 4.544, 8.202], [12.0, 11.204, 13.215], [6.567, 1.482, 2.692], [13.064, 7.79, 7.361], [0.938, 12.619, 13.205], [7.428, 0.265, 13.662], [5.597, 8.622, 0.676], [0.271, 2.693, 5.525], [0.274, 9.469, 11.083], [12.534, 0.481, 3.045], [1.627, 5.227, 0.449], [14.21, 9.608, 4.913], [13.011, 7.847, 14.24], [13.054, 3.58, 1.692], [11.263, 11.491, 3.584], [12.778, 7.734, 10.705], [5.394, 13.274, 9.184], [10.958, 0.078, 12.374], [10.849, 5.892, 5.665], [8.576, 9.905, 2.261], [0.766, 11.784, 5.917]], "Se": [[1.603, 8.383, 6.124], [2.869, 11.93, 11.991], [0.1, 1.551, 1.946], [2.744, 3.058, 0.368], [7.967, 4.363, 13.942], [7.342, 7.418, 9.342], [4.822, 7.598, 6.686], [7.138, 10.503, 0.477], [13.944, 6.369, 9.101], [7.214, 3.686, 9.8], [13.252, 6.258, 5.499], [1.689, 0.815, 5.217], [0.758, 0.725, 12.842], [0.846, 9.446, 2.718], [13.328, 6.206, 12.477], [3.845, 14.168, 0.687], [11.691, 3.465, 3.738], [5.754, 1.911, 13.349], [0.384, 5.142, 2.544], [3.913, 3.234, 6.471], [6.411, 6.947, 3.717], [3.349, 11.769, 4.071], [9.999, 11.457, 8.731], [4.376, 5.093, 11.674], [14.118, 3.205, 10.838], [1.933, 12.837, 1.139], [7.42, 4.737, 6.216], [0.534, 9.292, 13.452], [10.839, 0.872, 1.324], [10.795, 5.873, 0.712], [13.344, 1.483, 7.257], [3.054, 2.032, 9.944], [13.179, 12.515, 2.527], [10.624, 7.438, 7.526], [5.592, 8.458, 12.561], [9.543, 12.086, 2.027], [9.934, 12.189, 12.389], [6.959, 10.392, 4.085], [13.427, 11.797, 7.802], [9.794, 2.48, 7.419], [7.376, 0.023, 8.319], [5.771, 3.759, 2.82], [10.777, 12.997, 5.397], [1.851, 4.318, 6.585], [8.455, 1.757, 4.203], [3.577, 6.271, 1.38], [2.862, 4.33, 9.903], [8.899, 1.296, 12.02], [3.554, 8.14, 9.779], [8.177, 9.761, 5.913], [10.094, 7.316, 3.833], [6.252, 12.852, 12.334], [6.37, 11.052, 8.994], [11.027, 9.003, 13.44], [3.665, 10.057, 0.874], [3.787, 13.244, 7.282], [9.907, 5.966, 11.232], [5.199, 0.611, 4.515], [12.891, 11.217, 10.954], [11.741, 0.304, 10.053]]}}, "run_times": ["melt and quench on a learned NEP in LAMMPS, and an anneal on PET-MAD-S 1.6, 6 runs (100 atoms): 1,158 to 1,281 s each on 4 vCPUs (AMD EPYC).", "r²SCAN+rVV10 relaxation in VASP, 6 runs (100 atoms): 591 to 2,623 s each on 16 vCPUs (AMD EPYC, Intel Xeon).", "r²SCAN response to a field in VASP, 3 runs (100 atoms): 1,380 to 2,401 s each on 16 vCPUs (AMD EPYC, Intel Xeon).", "r²SCAN+rVV10 force constants in VASP, 3 runs (100 atoms): 415 to 450 s each on 16 vCPUs (AMD EPYC, Intel Xeon).", "r²SCAN+rVV10 elastic constants in VASP, 6 runs (100 atoms): 533 to 1,051 s each on 16 vCPUs (AMD EPYC, Intel Xeon).", "HSE06 levels in VASP, 4 runs (100 atoms): 165 to 238 s each on 16 vCPUs (AMD EPYC, Intel Xeon).", "r²SCAN optical spectrum in VASP, 4 runs (100 atoms): 398 to 748 s each on 16 vCPUs (AMD EPYC, Intel Xeon).", "r²SCAN response to a field in VASP, with no result: 75 s on 16 vCPUs (AMD EPYC)."]}